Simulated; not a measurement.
{"formula": "Ca3Pd4Sn2", "space_group": "C2/m", "property": "relaxed structure and formation energy", "method": {"name": "r²SCAN", "program": "dft", "known_error": "On alloys and other crystals with few anions or none in our tests, it missed measured formation enthalpies by 0.05 eV per atom and volumes by 1.5% on average. Its competing phases and elements may have used any of our builds. Put on one zero, their energies agreed within 0.13 meV per atom in nine of ten, but about one magnetic run in fifty ended in another state."}, "notes": ["A learned potential took the relaxation's first steps, and DFT finished it. No distortion of lower symmetry was looked for, except any that an order of spins or orbitals brings, so the crystal may be unstable against one.", "The values with spin–orbit coupling rest on a further run, with no atom moved. All the others leave it out.", "The hull is built from a list of measured and predicted phases of these elements, in the same method. Most of those were relaxed by a learned potential and then loosely by DFT, which in a few left the potential's cell as it was.", "In our tests the cohesive energies of 22 transition metals missed by 0.4 eV per atom on average, and a compound carries its elements' errors in proportion.", "The states at the Fermi level are averaged over about 0.1 eV.", "A label such as Ca1 counts that element's sites, in the structure's order.", "The formation energy is relative to fcc Ca, fcc Pd (ferromagnetic in r²SCAN, unlike the real metal; the moments lower that metal by about 10 meV per Pd atom) and grey Sn.", "Our list of phases has no other structure of this formula, so none was compared.", "r²SCAN puts grey tin, the reference for Sn, about 0.1 eV per atom too far below white tin, the metal (against the real difference in Mehl et al., arXiv:2010.07168). So a metal's formation energy can be about 0.1 eV too high for each Sn atom, as our fit to measured intermetallics also finds, with a wide scatter. That changes its energy above the hull only where elemental Sn is a competing phase."], "values": {"formation_energy_eV_per_atom": -0.77, "energy_above_hull_meV_per_atom": 48, "cohesive_energy_eV_per_atom": 4.01, "band_gap_eV": 0.0, "states_at_fermi_level_per_eV_per_atom": 0.39, "unenhanced_sommerfeld_coefficient_mJ_per_K2_per_mol_of_atoms": 0.93, "density_g_per_cm3": 6.38, "volume_Å3_per_atom": 22.66, "magnetic_order": "none", "formation_energy_with_spin_orbit_eV_per_atom": -0.766, "band_gap_with_spin_orbit_eV": 0.0, "states_at_fermi_level_with_spin_orbit_per_eV_per_atom": 0.39, "dimensions_of_bonding": 3, "is_polar": false, "nearest_neighbours_Å": {"Pd–Sn": 2.68, "Ca–Pd": 2.98}, "neighbours": {"Ca1": "8 Pd (2 at 3.03, 4 at 3.28 and 2 at 3.47 Å) and 6 Sn (2 at 3.60 and 4 at 3.68 Å)", "Ca2": "6 Pd at 2.98 to 3.18 Å, 4 Sn (1 at 3.30, 1 at 3.38 and 2 at 3.47 Å) and 3 Ca (1 at 3.45 and 2 at 3.78 Å)", "Pd1": "2 Sn at 2.71 Å, 2 Pd at 2.74 and 2.91 Å and 6 Ca at 3.01 to 3.47 Å", "Pd2": "3 Sn (2 at 2.68 and 1 at 2.69 Å), 3 Pd (2 at 2.81 and 1 at 2.91 Å) and 4 Ca (1 at 2.98, 1 at 3.03 and 2 at 3.28 Å)", "Sn": "5 Pd (2 at 2.68, 1 at 2.69 and 2 at 2.71 Å) and 7 Ca at 3.30 to 3.68 Å [distorted icosahedron]"}, "lowest_mixture_of_other_formulas": [{"formula": "Ca2Pd3Sn", "space_group": "R-3m", "share_of_atoms": 0.667, "formation_energy_eV_per_atom": -0.806, "structure_is_by_analogy": true}, {"formula": "CaPdSn", "space_group": "Pnma", "share_of_atoms": 0.333, "formation_energy_eV_per_atom": -0.843, "structure_is_from": "the Materials Project"}], "energy_above_that_mixture_meV_per_atom": 48}, "structure": {"cell": {"a": 10.351, "b": 4.535, "c": 8.771, "beta": 97.91}, "sites": [["Ca", "2a", 0, 0, 0], ["Ca", "4i", 0.3751, 0, 0.6117], ["Pd", "4i", 0.0876, 0, 0.6325], ["Pd", "4i", 0.2731, 0, 0.9132], ["Sn", "4i", 0.3186, 0, 0.2231]], "relaxed_in": "r²SCAN", "before_relaxation": {"source": "a calculated one from the Alexandria database", "space_group": "C2/m", "cell": {"a": 10.374, "b": 4.542, "c": 8.883, "beta": 97.15}, "sites": [["Ca", "2a", 0, 0, 0], ["Ca", "4i", 0.3745, 0, 0.6106], ["Pd", "4i", 0.0865, 0, 0.6311], ["Pd", "4i", 0.2753, 0, 0.9119], ["Sn", "4i", 0.3196, 0, 0.2209]]}}, "notes_on_the_results": {"notes": ["No lower state came from starting with parallel spins."]}, "run_times": {"relaxation_and_ground_state": ["The learned potential PET-MAD, first guess at the structure, which DFT may not use (9 atoms): 10 s on 4 vCPUs (AMD EPYC).", "r²SCAN single point, 2 runs (9 atoms): 15 s (50 k-points, spin-polarised) and 15 s (180 k-points, light settings) on 4 vCPUs (AMD EPYC).", "r²SCAN single point, 3 runs (9 atoms): from 9 s (180 k-points, spin-polarised, light settings) to 12 s (450 k-points) on 16 vCPUs (AMD EPYC), summing to 32 s.", "r²SCAN relaxation, 2 runs (9 atoms): 13 s (200 k-points, 6 steps) and 15 s (450 k-points, 4 steps) on 16 vCPUs (AMD EPYC).", "r²SCAN single point with band energies (9 atoms, 240 k-points, bands at 324 k-points): 26 s on 16 vCPUs (AMD EPYC).", "r²SCAN single point with density of states (9 atoms, 98 k-points, 784-point k-mesh for the density of states): 15 s on 16 vCPUs (AMD EPYC).", "r²SCAN+SOC single point with density of states (9 atoms, 98 k-points, 784-point k-mesh for the density of states): 42 s on 16 vCPUs (AMD EPYC).", "Together these used 41 vCPU-minutes."]}}